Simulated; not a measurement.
{"formula": "K2AgUCl8", "space_group": "P2/m", "property": "electric field gradients and quadrupole couplings", "method": {"name": "r²SCAN+U (U = 1 eV on uranium)", "program": "dft", "known_error": "In our tests on 74 crystals, none a known magnet or with a U, 83 quadrupole couplings lay typically 10% from the measured ones, but small ones can be far off, and in four salts with nearly degenerate d orbitals Fe's Mössbauer splittings were mostly 1.6 to 3 times too large."}, "notes": ["The gradients are for atoms at rest. Vzz is the tensor's principal value of largest size. A coupling is the size of eQVzz/h, for the isotope's tabulated quadrupole moment Q (Stone, IAEA, INDC(NDS)-0833, 2021). A site's number counts its element's sites in the structure's order.", "Spin–orbit coupling is left out, which can move the gradients at and beside U. In our tests it moved some heavy elements' by next to nothing, and Bi's in Bi₂Se₃ by over half.", "The gradients are those of the magnetic state, whose order, uneven filling of the orbitals or slight distortion can give a site a gradient or an asymmetry that the structure's symmetry forbids. Where it makes a site's atoms differ, the largest is given. An NQR line leaves out the hyperfine field of that order, which would split it.", "The remaining notes are on the crystal's structure and ground state.", "The ground state's moments on uranium are the spins alone, without the orbital moments that spin–orbit coupling brings. The real moments on uranium, and their order, may be quite different, or they may vanish.", "In our tests on UO₂, CeO₂ and CeF₃, the gap in r²SCAN+U was about 1 to 3 eV too narrow (against the measured gaps in Chen and Kaltsoyannis, J. Phys. Chem. C 126, 11426, 2022; Lukens et al., Chemical Science, 2023; and Itoh et al., Journal of Luminescence, 2009).", "With spin–orbit coupling a gap in r²SCAN+U is usually too narrow, so it needn't be nearer the real one than the gap without.", "r²SCAN+U can choose the wrong magnetic order, or give one to a crystal that really has none."], "caution": "Some of these results are doubtful; see the notes after them.", "structure": {"cell": {"a": 6.415, "b": 9.634, "c": 6.638, "beta": 96.1}, "sites": [["K", "2i", 0, 0.2303, 0], ["Ag", "1g", 0.5, 0, 0.5], ["U", "1h", 0.5, 0.5, 0.5], ["Cl", "2m", 0.2539, 0, 0.2099], ["Cl", "2n", 0.262, 0.5, 0.1649], ["Cl", "4o", 0.2781, 0.3112, 0.6331]], "relaxed_in": "r²SCAN+U (U = 1 eV on uranium)", "starting_structure": "a calculated one from the Alexandria database"}, "values": {"sites": {"K": {"Vzz_1e21_V_per_m2": 1.48, "asymmetry": 0.31, "isotope": "39K", "quadrupole_coupling_size_MHz": 2.16, "highest_NQR_line_MHz": 1.1}, "Ag": {"Vzz_1e21_V_per_m2": -18.2, "asymmetry": 0.08}, "U": {"Vzz_1e21_V_per_m2": null}, "Cl1": {"Vzz_1e21_V_per_m2": 11.2, "asymmetry": 0.16, "Vzz_axis": "towards a neighbouring Ag", "isotope": "35Cl", "quadrupole_coupling_size_MHz": 22.1, "highest_NQR_line_MHz": 11.1}, "Cl2": {"Vzz_1e21_V_per_m2": 5.88, "asymmetry": 0.23, "Vzz_axis": "towards a neighbouring U", "isotope": "35Cl", "quadrupole_coupling_size_MHz": 11.6, "highest_NQR_line_MHz": 5.86}, "Cl3": {"Vzz_1e21_V_per_m2": 5.73, "asymmetry": 0.1, "Vzz_axis": "towards a neighbouring U", "isotope": "35Cl", "quadrupole_coupling_size_MHz": 11.3, "highest_NQR_line_MHz": 5.67}}}, "ground_state": {"method": "r²SCAN+U", "program": "dft", "energy_above_hull_meV_per_atom": 46, "magnetic_order": "ferromagnetic", "kind_of_order_is_decided_in_this_method": false}, "notes_on_the_results": {"notes": ["In 10²¹ V/m², Vzz comes out as −6.3 (asymmetry 0.90) at U. That isn't given as a value, since the f shell may be partly filled, and this calculation can't be relied on for which of its orbitals are filled.", "By Löwdin's projections, Cl1's p orbital along the axis of Vzz holds 1.79 electrons, and the two across it 1.97 each on average; Cl2's p orbital along the axis of Vzz holds 1.70 electrons, and the two across it 1.84 each on average; Cl3's p orbital along the axis of Vzz holds 1.68 electrons, and the two across it 1.81 each on average. These counts move charge from anions to cations, so they compare only between sites with like neighbours, and to about 0.03 electron. In our tests an imbalance of under 0.2 electron followed the gradient poorly.", "Where the asymmetry is near 1, Vzz's sign and axis say little.", "The remaining notes are on the crystal's structure and ground state.", "The magnetic order is undecided, since the lowest states are too close to rank with confidence.", "The electrons with a U may settle in several states, and this is the lowest that a search found in this cell."]}, "run_times": {"this_property": ["r²SCAN+U single point with electric field gradients (12 atoms, 96 k-points, spin-polarised): 47 s on 16 vCPUs (Intel Xeon).", "r²SCAN+U single point (12 atoms, 96 k-points, spin-polarised): 51 s on 16 vCPUs (Intel Xeon).", "Together these used 26 vCPU-minutes."]}}